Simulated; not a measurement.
{"formula": "Ca3Rh2Bi3", "space_group": "Cmcm", "property": "relaxed structure and formation energy", "method": {"name": "r²SCAN+rVV10", "program": "dft", "known_error": "On compounds with a large volume per atom in our tests, it missed measured formation enthalpies by 0.06 eV per atom and volumes by 1.7% on average. Its competing phases and elements may have used any of our builds. Put on one zero, their energies agreed within 0.13 meV per atom in nine of ten, but about one magnetic run in fifty ended in another state."}, "notes": ["A learned potential took the relaxation's first steps, and DFT finished it. No distortion of lower symmetry was looked for, except any that an order of spins or orbitals brings, so the crystal may be unstable against one.", "The values with spin–orbit coupling rest on a further run, with no atom moved. All the others leave it out. In our tests on four compounds of Pb, formation energies lay 0.12 eV per atom below measured enthalpies on average without the coupling, and 0.03 below with it.", "The hull is built from a list of measured and predicted phases of these elements, in the same method. Most of those were relaxed by a learned potential and then loosely by DFT, which in a few left the potential's cell as it was.", "In our tests the cohesive energies of 22 transition metals missed by 0.4 eV per atom on average, and a compound carries its elements' errors in proportion.", "Without spin–orbit coupling, which lowers free atoms of Tl, Pb, Bi and Po, the cohesive energy is too high.", "The states at the Fermi level are averaged over about 0.1 eV.", "A label such as Ca1 counts that element's sites, in the structure's order.", "The formation energy is relative to fcc Ca, fcc Rh and rhombohedral Bi.", "Our list of phases has no other structure of this formula, so none was compared."], "values": {"formation_energy_eV_per_atom": -0.714, "energy_above_hull_meV_per_atom": 40, "cohesive_energy_eV_per_atom": 3.96, "band_gap_eV": 0.0, "states_at_fermi_level_per_eV_per_atom": 0.46, "unenhanced_sommerfeld_coefficient_mJ_per_K2_per_mol_of_atoms": 1.1, "density_g_per_cm3": 7.87, "volume_Å3_per_atom": 25.13, "magnetic_order": "none", "formation_energy_with_spin_orbit_eV_per_atom": -0.683, "band_gap_with_spin_orbit_eV": 0.0, "states_at_fermi_level_with_spin_orbit_per_eV_per_atom": 0.47, "dimensions_of_bonding": 3, "is_polar": false, "nearest_neighbours_Å": {"Rh–Bi": 2.68, "Ca–Rh": 3.2, "Ca–Bi": 3.25}, "neighbours": {"Ca1": "5 Bi (2 at 3.25, 2 at 3.29 and 1 at 3.35 Å), 4 Rh at 3.31 Å and 6 Ca (2 at 3.77 and 4 at 4.05 Å)", "Ca2": "4 Rh (1 at 3.20, 2 at 3.36 and 1 at 3.61 Å), 7 Bi at 3.27 to 3.51 Å and 4 Ca (1 at 3.77, 1 at 3.81 and 2 at 4.05 Å)", "Rh": "4 Bi (2 at 2.68, 1 at 2.76 and 1 at 2.79 Å) and 6 Ca at 3.20 to 3.61 Å", "Bi1": "2 Rh at 2.76 Å (109° apart) and 7 Ca (2 at 3.25, 4 at 3.27 and 1 at 3.35 Å)", "Bi2": "3 Rh (2 at 2.68 and 1 at 2.79 Å), 1 Bi at 3.22 Å and 6 Ca at 3.29 to 3.51 Å"}, "lowest_mixture_of_other_formulas": [{"formula": "Ca4Rh7Bi6", "space_group": "Im-3m", "share_of_atoms": 0.607, "formation_energy_eV_per_atom": -0.564, "structure_is_from": "Alexandria"}, {"formula": "Ca3Bi2", "space_group": "Pnma", "share_of_atoms": 0.312, "formation_energy_eV_per_atom": -1.056, "structure_is_from": "our own calculations"}, {"formula": "Ca5Bi4", "space_group": "Cmce", "share_of_atoms": 0.08, "formation_energy_eV_per_atom": -1.022, "structure_is_from": "our own calculations"}], "energy_above_that_mixture_meV_per_atom": 40}, "structure": {"cell": {"a": 4.655, "b": 11.233, "c": 15.376}, "sites": [["Ca", "4c", 0, 0.1476, 0.25], ["Ca", "8f", 0, 0.4231, 0.1105], ["Rh", "8f", 0, 0.2926, 0.6037], ["Bi", "4c", 0, 0.8494, 0.25], ["Bi", "8f", 0, 0.1344, 0.0365]], "relaxed_in": "r²SCAN+rVV10", "before_relaxation": {"source": "a calculated one from the Alexandria database", "space_group": "Cmcm", "cell": {"a": 4.701, "b": 11.35, "c": 15.62}, "sites": [["Ca", "4c", 0, 0.1471, 0.25], ["Ca", "8f", 0, 0.4239, 0.1109], ["Rh", "8f", 0, 0.2938, 0.6052], ["Bi", "4c", 0, 0.849, 0.25], ["Bi", "8f", 0, 0.1357, 0.0353]]}}, "notes_on_the_results": {"notes": ["The relaxed crystal is itself among the listed phases, one from Alexandria.", "No lower state came from starting with parallel or opposed spins."]}, "run_times": {"relaxation_and_ground_state": ["The learned potential PET-MAD, first guess at the structure, which DFT may not use (16 atoms): 14 s on 4 vCPUs (AMD EPYC).", "r²SCAN+rVV10 single point, 7 runs (16 atoms): from 13 s (96 k-points, light settings) to 86 s (96 k-points, spin-polarised, light settings) on 4 vCPUs, summing to 5.2 min.", "r²SCAN+rVV10 single point, 3 runs (spin-polarised, light settings): from 11 s (16 atoms, 96 k-points) to 42 s (32 atoms, 48 k-points) on 16 vCPUs (AMD EPYC), summing to 76 s.", "r²SCAN+rVV10 relaxation (16 atoms, 120 k-points, 5 steps): 1.7 min on 4 vCPUs (Intel Xeon Platinum 8488C).", "r²SCAN+rVV10 single point with band energies (16 atoms, 120 k-points, bands at 112 k-points): 23 s on 16 vCPUs (AMD EPYC).", "r²SCAN+rVV10 single point with density of states (16 atoms, 54 k-points, 432-point k-mesh for the density of states): 46 s on 4 vCPUs (Intel Xeon 6975P-C).", "r²SCAN+rVV10+SOC single point with density of states (16 atoms, 54 k-points, 432-point k-mesh for the density of states): 54 s on 16 vCPUs (AMD EPYC).", "Together these used 72 vCPU-minutes."]}}